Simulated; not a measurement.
{"formula": "Mn3SiN", "space_group": "Cmcm", "property": "plasma frequency and Fermi velocity", "method": {"name": "r²SCAN", "program": "The DFT code and BoltzTraP2 26.3.1", "known_error": "In our tests on 28 metals, its plasma frequencies missed the measured ones by 13% in the median and were mostly too high, most of all in the magnets Fe and FeSn, at 1.7 and 2.6 times the measured."}, "notes": ["BoltzTraP2 interpolated the bands from 1910 irreducible k-points. The sums over the Fermi surface are at 300 K, without spin–orbit coupling. The plasma frequency is Drude's, unscreened. All electrons are taken to have one mean free path λ, which isn't calculated. Correlations that make electrons heavier are left out.", "These are the figures of the magnetic order that is given, and can change much with that order.", "The remaining notes are on the crystal's structure and ground state.", "r²SCAN can give a metal moments that are too large, or that the real one lacks, and can choose the wrong order."], "caution": "The crystal's structure or ground state is in some doubt; see the notes after the results.", "structure": {"cell": {"a": 2.902, "b": 10.312, "c": 7.593}, "sites": [["Mn", "4c", 0, 0.0426, 0.25], ["Mn", "8f", 0, 0.3678, 0.0499], ["Si", "4c", 0, 0.7384, 0.25], ["N", "4a", 0, 0, 0]], "relaxed_in": "r²SCAN", "starting_structure": "a calculated one from the Open Quantum Materials Database"}, "values": {"plasma_frequency_eV": 2.11, "rms_fermi_velocity_1e5_m_per_s": 2.01, "resistivity_times_mean_free_path_1e-16_ohm_m2": 24.5, "lowest_plasma_frequency_eV": 1.88, "highest_plasma_frequency_eV": 2.31, "resistivity_times_mean_free_path_along_best_axis_1e-16_ohm_m2": 22.6, "resistivity_times_mean_free_path_along_worst_axis_1e-16_ohm_m2": 27.9}, "ground_state": {"method": "r²SCAN", "program": "dft", "energy_above_hull_meV_per_atom": 91, "magnetic_order": "antiferromagnetic"}, "notes_on_the_results": {"notes": ["The plasma frequency is 2.31 eV along a, 2.11 along b and 1.88 along c, with a root mean square of 2.11. On their own k-mesh, these sums have 0.48 states per eV and atom at the Fermi level.", "The resistivity times λ is 22.6 × 10⁻¹⁶ Ω m² along a, 23.8 along b and 27.9 along c, with a harmonic mean of 24.5.", "The remaining notes are on the crystal's structure and ground state.", "In its magnetic order, a distortion strains the crystal by up to 0.7% and shifts atoms by up to 0.05 Å, which is averaged out in the structure that is given."]}, "run_times": {"this_property": ["r²SCAN single point with band energies, 11 runs (20 atoms, 432 k-points, spin-polarised): from 33 s (bands at 105 k-points) to 88 s (bands at 320 k-points) on 16 vCPUs (AMD EPYC), summing to 12 min.", "BoltzTraP2, band interpolation and Boltzmann transport, 4 runs (20 atoms, 16 bands): from 4 s (105 irreducible k-points) to 20 s (1,910 irreducible k-points) on 4 vCPUs (AMD EPYC), summing to 34 s.", "Together these used 3.1 vCPU-hours."]}}